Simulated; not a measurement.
{"formula": "Ni3TeO6", "space_group": "R3", "property": "the gap in a hybrid made for molecules, with unscreened exchange at long range", "method": {"name": "a long-range corrected hybrid, starting from the crystal as relaxed in r²SCAN+U (U = 2.4 eV on Ni)", "program": "dft", "settings": {"hybrid": "CAM-B3LYP"}, "run_in": "CAM-B3LYP", "as_run": ["The DFT code calculated the crystal as relaxed in r²SCAN+U, with no atom moved and in its magnetic order, in CAM-B3LYP, which has 19% exact exchange at short range and 65% at long range, with parameters fitted to molecules."], "in_general": "CAM-B3LYP (Yanai et al., 2004) and LC-ωPBE (Vydrov and Scuseria, 2006) lack a crystal's screening. Spin–orbit coupling and zero-point motion are left out. Allowing for those, in our tests CAM-B3LYP's gaps were 1 to 3 eV too wide in semiconductors and main-group oxides, and LC-ωPBE's 4 to 5, reaching 5 and 7 with partly filled d shells. CAM-B3LYP was within about 1 eV in alkali halides and alkaline-earth fluorides. The DFT code gives the levels and the moments. Our own scripts find the band edges, taking levels between the k-mesh's points from a like hybrid of shorter range."}, "notes": ["The DFT code calculated the crystal as relaxed in r²SCAN+U, with no atom moved and in its magnetic order, in CAM-B3LYP, which has 19% exact exchange at short range and 65% at long range, with parameters fitted to molecules."], "values": {"band_gap_by_CAM-B3LYP_in_eV": 6.51}, "structure": {"cell": {"a": 5.117, "c": 13.805}, "sites": [["Ni", "3a", 0, 0, 0], ["Ni", "3a", 0, 0, 0.2026], ["Ni", "3a", 0, 0, 0.4933], ["Te", "3a", 0, 0, 0.694], ["O", "9b", 0.0309, 0.6916, 0.7641], ["O", "9b", 0.0406, 0.3706, 0.2694]], "relaxed_in": "r²SCAN+U (U = 2.4 eV on Ni)", "starting_structure": "a measured one from the Crystallography Open Database"}, "notes_on_the_results": {"notes": ["Band gap (CAM-B3LYP): 6.51 eV, indirect. The least direct gap is 6.57 eV. That is in the zone of the magnetic cell, which is twice as large as the crystal's primitive cell and folds its bands. r²SCAN+U's own gap is 2.37 eV, and its least direct gap is 2.44 eV.", "Moments in CAM-B3LYP: Ni1 1.70 (1.68 before), Ni2 1.72 (1.70 before), Ni3 1.71 (1.69 before) μB, with a net moment of 0.00 μB per formula unit."]}, "run_times": {"this_calculation": ["CAM-B3LYP single point (20 atoms, 32 k-points, spin-polarised): 79 s on 16 vCPUs (AMD EPYC).", "The DFT code, double-range-separated hybrid single point with band energies (20 atoms, 32 k-points, bands at 1 k-point, spin-polarised): 76 s on 16 vCPUs (AMD EPYC).", "Together these used 41 vCPU-minutes."]}}